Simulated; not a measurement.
{"material": "amorphous Si₃N₄", "defect": "interstitial Ca", "method": "These results are calculated by density functional theory, in the hybrid HSE06 unless a key names another functional. The film is modelled by 6 periodic cells, with no surface, which were chosen from 32 for a low energy, a wide gap and few dangling bonds. First learned NEP potentials quenched them from the melt at about 20 K/ps and a chosen density, with springs against gas molecules, and the learned PET-MAD-S 1.6 annealed those. r²SCAN then aged each by keeping whichever of over 100 local disturbances lowered it, and r²SCAN+rVV10 relaxed it to zero stress. Plain r²SCAN then relaxed its atoms once more. Each site is a random hollow of a cell. The film only relaxes about the defect, and isn't melted or annealed with it, so an impurity that was there during growth may be bonded otherwise. The search can move the defect by a bond or more, and to another place at each charge. Our plane-wave PAW DFT code relaxed each charge at fixed volume and spin, first in r²SCAN (500 eV) from distorted starts and from the neighbouring charges' structures, and then in HSE06 (450 eV) from the best of those, at Γ. Spin–orbit coupling and zero-point motion are left out. Charged cells have Kumagai and Oba's correction, and vertical levels that of Gake et al., both in our own code, with the film's dielectric constants from perturbation theory in r²SCAN, at Γ in one to three of its cells. A carrier that is trapped away from the defect gets a point charge of its own, even in a neutral cell. Where such a neutral has one pair and no spin, the defect's point charge is shifted by the dipole of the ions' moves. With a distant carrier the correction is rough, and can be off by more than the error stated below.", "known_error": "In our tests, mostly on vacancies, H and main-group guests in oxides and nitrides, a site's thermodynamic level in HSE06 moved by 0.05 eV in VASP at the same structures (root mean square), by 0.2 in a cell four times as large, and by 0.2 with 60% more starts, which moved a mean of six sites by 0.1. Most hardly moved, and a few by 1 eV or more. Those starts moved HSE06's vertical levels by 0.4 eV, and formation energies in both HSE06 and r²SCAN by 0.2, apart from two sites in Si₃N₄. Where we compared them, HSE06's gaps of such cells lay from about 1.5 eV under measured ones (SiO₂ and AlN) to about 1 over (Nb₂O₅), so whether a level near an edge is in a real film's gap isn't settled.", "check_against_measurements": "We found no measured level of an identified defect in an amorphous nitride. In HSE06, eleven vertical levels in amorphous oxides were 0.9 eV from measured absorption, photoemission and detrapping energies (root mean square), which misses our bar of 0.6, though an absorption also has the attraction that these leave out. The error in a change was 1.2 eV, against 2.1 for predicting none. HSE06's thermodynamic levels in two silicate glasses failed against redox potentials in melts: under 80% of pairs were in order, and changes were worse than predicting none. A melt compensates each charge and these cells don't, and the errors follow the defect's charge, by about 1 eV for each unit.", "definitions": "A level is the Fermi level at which two relaxed charges are equal in energy, whatever barrier lies between them. A vertical level keeps the atoms of its first charge, and has no attraction between electron and hole. Each method's edges are its own highest filled and lowest empty levels of the same cell with nothing added. They can be tail states, and they and the film's own traps can lie on the miscoordinated atoms that a fast quench leaves. U is the level at which a charge gains an electron less that at which it loses one. It is given only at sites where every carrier is on or beside the defect, and the spin on the Ca changes in both steps with no bond between anions made or broken, so its mean needn't be the difference of the mean levels. A carrier counts as spread if under about half of it lies in a sphere of 15 atoms' volume. So small a cell can't hold a shallow, hydrogen-like state. A state with no unpaired electron is spin-restricted. Each method has its own state of each charge, which is the lowest that it found before any correction, except that one with a spread carrier has to be 0.7 eV lower to count, and one with a carrier trapped elsewhere 0.5 eV. Charges that weren't tried can be lower, as the film itself can trap further carriers. A bond is any contact within 0.45 Å of the covalent radii's sum that no third atom bridges at over 80°. But two cations, or two anions, that have two N or O neighbours in common count as bonded only if they share a filled orbital near the gap. Formation energies have the Fermi level at the method's own valence edge, and exchange atoms with fcc Ca. They leave out what the glass itself gained, where undoing the defect shows a gain. If the Ca held all the change, its formal valence would be the charge. An atom's spin or share is that in its Voronoi cell. Where a state lists contacts between the film's cations, two that have an N or O neighbour in common appear only if they share a filled orbital near the gap. A real bond can be missing from that list.", "charges_tried": ["+2", "+1", "0"], "site": "2 of 6", "place_angstrom": [2.44, 8.88, 2.11], "the_host_cells_atoms_by_number_of_bonds_in_r2scan": {"N": {"2": 1, "3": 60, "4": 3}, "Si": {"4": 46, "5": 2}}, "structure_before_relaxing_made_from_the_r2scan_host": {"lattice_angstrom": [[10.619, -0.158, -0.106], [-0.158, 10.69, -0.141], [-0.106, -0.141, 10.479]], "positions_angstrom": {"N1": [0.55, 4.46, 7.62], "N2": [4.6, 6.64, 1.6], "N3": [0.06, 0.04, 9.48], "N4": [8.17, 7.61, 5.54], "N5": [5.01, 1.41, 7.91], "N6": [9.99, 6.92, 7.73], "N7": [3.79, 0.19, 2.84], "N8": [1.54, 6.43, 2.78], "N9": [5.34, 2.45, 2.53], "N10": [9.63, 4.79, 9.61], "N11": [8.57, 9.39, 0.23], "N12": [2.85, 2.61, 3.83], "N13": [8.96, 4.4, 1.33], "N14": [6.06, 8.9, 1.23], "N15": [9.39, 5.34, 3.94], "N16": [0.97, 1.73, 7.36], "N17": [8.9, 1.53, 7.37], "N18": [7.3, 2.91, 9.3], "N19": [1.65, 4.62, 5.12], "N20": [2.07, 8.1, 8.61], "N21": [0.48, 9.07, 1.73], "N22": [0.34, 3.34, 2.8], "N23": [2.88, 5.61, 7.9], "N24": [4.03, 3.67, 6.18], "N25": [1.42, 6.94, 6.08], "N26": [4.28, 9.87, 5.14], "N27": [3.47, 9.45, 0.34], "N28": [5.15, 1.53, 4.97], "N29": [1.36, 10.52, 4.1], "N30": [-0.05, 8.21, 4.43], "N31": [8.09, 2.64, 3.16], "N32": [10.11, 2.69, 4.92], "N33": [9.4, 1.93, 0.3], "N34": [3.03, 3.09, 8.62], "N35": [6.72, 2.96, 6.47], "N36": [8.3, 8.12, 2.8], "N37": [1.63, 1.11, 1.49], "N38": [6.93, 7.29, 7.66], "N39": [3.98, 5.3, 3.74], "N40": [2.85, 8.22, 4.15], "N41": [4.43, 7.19, 9.51], "N42": [4.89, 9.41, 8.45], "N43": [5.58, 4.73, 8.1], "N44": [5.77, 7.71, 4.06], "N45": [2.2, 6.57, 0.4], "N46": [4.1, 1.62, 0.25], "N47": [9.72, 0.06, 5.54], "N48": [6.36, 5.55, 5.37], "N49": [7.35, 0.08, 9.34], "N50": [6.81, -0.2, 6.52], "N51": [6.74, 5.3, 2.7], "N52": [0.83, 9.57, 6.78], "N53": [9.88, 0.44, 2.74], "N54": [7.0, 0.95, 1.13], "N55": [2.98, 3.95, 1.55], "N56": [4.83, 7.48, 6.45], "N57": [7.17, 5.92, -0.07], "N58": [9.87, 6.99, 0.83], "N59": [8.34, 4.55, 7.32], "N60": [5.41, 4.22, 0.36], "N61": [8.78, 9.35, 7.65], "N62": [2.68, 0.18, 8.81], "N63": [6.59, 10.54, 3.47], "N64": [0.72, 2.88, 10.04], "Si65": [0.19, 9.79, 5.16], "Si66": [4.62, 8.1, 0.63], "Si67": [0.58, 10.62, 2.52], "Si68": [3.36, 0.32, 1.18], "Si69": [1.91, 2.86, 2.38], "Si70": [5.16, 2.37, 6.41], "Si71": [6.01, 0.01, 8.06], "Si72": [3.22, 4.07, 4.69], "Si73": [8.54, 7.73, 7.23], "Si74": [5.89, 0.03, 5.09], "Si75": [6.84, 1.52, 2.72], "Si76": [4.31, 8.19, 5.04], "Si77": [7.69, 1.59, 10.31], "Si78": [8.51, -0.06, 6.72], "Si79": [5.98, 5.63, 1.19], "Si80": [5.6, 5.83, 3.87], "Si81": [3.21, 9.35, 9.07], "Si82": [0.13, 4.29, 4.31], "Si83": [1.45, 7.29, 4.33], "Si84": [6.7, 8.83, 2.92], "Si85": [3.69, 1.57, 9.02], "Si86": [9.71, 1.98, 3.33], "Si87": [8.93, 9.93, 9.21], "Si88": [9.95, 3.58, 0.15], "Si89": [8.23, 4.39, 2.87], "Si90": [1.65, 5.39, 6.66], "Si91": [4.47, 3.08, 1.15], "Si92": [3.94, 4.32, 7.79], "Si93": [1.3, 3.11, 8.44], "Si94": [10.22, 1.64, 6.21], "Si95": [6.99, 10.07, 0.37], "Si96": [4.25, 1.71, 3.57], "Si97": [9.39, 8.5, 1.46], "Si98": [3.05, 5.73, 2.02], "Si99": [9.09, 7.19, 4.14], "Si100": [6.51, 7.19, 5.89], "Si101": [0.37, 1.46, 0.15], "Si102": [1.14, 0.17, 8.07], "Si103": [8.85, 5.76, 0.32], "Si104": [7.93, 2.86, 7.65], "Si105": [2.77, 6.66, 9.3], "Si106": [0.94, 7.31, 1.36], "Si107": [5.31, 7.75, 8.09], "Si108": [6.71, 4.64, 6.7], "Si109": [2.96, 9.94, 4.0], "Si110": [6.38, 4.36, 9.57], "Si111": [0.9, 7.96, 7.35], "Si112": [9.78, 5.19, 8.0], "Ca113": [2.44, 8.88, 2.11]}}, "gap_in_hse06_ev": 4.48, "gap_in_r2scan_ev": 3.59, "levels": [{"charges": "+2/+1", "above_valence_edge_in_hse06_ev": 2.22, "below_conduction_edge_in_hse06_ev": 2.26, "above_valence_edge_in_r2scan_ev": 1.43, "notes_on_hse06": ["Here a carrier lies mainly on the film's atoms beyond the defect's first neighbours at charge +1, in a trap that the film has anyway or that the defect made."]}, {"charges": "+1/0", "above_valence_edge_in_hse06_ev": 1.74, "below_conduction_edge_in_hse06_ev": 2.74, "above_valence_edge_in_r2scan_ev": 1.2, "notes_on_hse06": ["Here a carrier lies mainly on the film's atoms beyond the defect's first neighbours at charge +1 and 0, in a trap that the film has anyway or that the defect made."]}, {"charges": "+2/0", "above_valence_edge_in_hse06_ev": 1.98, "below_conduction_edge_in_hse06_ev": 2.5, "above_valence_edge_in_r2scan_ev": 1.32, "notes_on_hse06": ["Here a carrier lies mainly on the film's atoms beyond the defect's first neighbours at charge 0, in a trap that the film has anyway or that the defect made."]}], "states_in_hse06": [{"charge": "+2", "unpaired_electrons": 0, "lowest_of_the_charges_tried_at_fermi_levels": "below 1.98 eV", "formation_energy_in_r2scan_ev": -3.19, "correction_included_in_hse06_ev": 1.25, "bonds_of_the_added_Ca": "N at 2.35, N at 2.43, N at 2.43, N at 2.45, N at 2.46, N at 2.47, N at 2.78 Å", "unpaired_electrons_tried_in_either_method": [0], "starts": {"HSE06": 1, "r²SCAN": 8}, "largest_force_ev_per_angstrom": 0.014, "relaxed_positions_of_atoms_that_moved_over_0.15_angstrom": {"N20": [2.14, 8.16, 8.42], "N45": [1.89, 6.78, 0.12], "Si87": [8.84, 10.1, 9.18], "Si98": [3.2, 5.6, 2.3], "Si106": [0.93, 7.16, 1.44], "Si111": [0.98, 7.99, 7.15], "Ca113": [0.36, 8.52, -0.67]}}, {"charge": "+1", "unpaired_electrons": 1, "carriers": "some trapped elsewhere in the film", "formation_energy_in_r2scan_ev": -1.75, "correction_included_in_hse06_ev": 0.49, "bonds_of_the_added_Ca": "N at 2.19, N at 2.35, N at 2.37, N at 2.48, N at 2.58, N at 2.69 Å", "atoms_with_most_spin": [{"atom": "Si106", "spin": 0.41, "from_the_added_atom_angstrom": 2.8, "bonds": "N at 1.68, N at 1.78, N at 1.81 Å"}, {"atom": "Si88", "spin": 0.13, "from_the_added_atom_angstrom": 5.0, "bonds": "N at 1.74, N at 1.77, N at 1.79, N at 1.83 Å"}], "other_minima": [{"uncorrected_energy_over_this_in_hse06_ev": 1.22, "unpaired_electrons": 1, "carriers": "on or beside the defect"}], "unpaired_electrons_tried_in_either_method": [1], "starts": {"HSE06": 2, "r²SCAN": 22}, "largest_force_ev_per_angstrom": 0.019, "relaxed_positions_of_atoms_that_moved_over_0.15_angstrom": {"N8": [1.6, 6.24, 2.72], "N20": [2.18, 8.11, 8.4], "N21": [0.32, 9.33, 1.73], "N23": [2.96, 5.62, 7.72], "N25": [1.35, 6.89, 5.94], "N27": [3.34, 9.42, 0.27], "N45": [1.94, 6.48, -0.02], "N53": [9.77, 0.55, 2.87], "Si67": [0.46, 10.75, 2.55], "Si88": [10.06, 3.67, 0.27], "Si98": [3.22, 5.58, 2.32], "Si105": [2.79, 6.6, 9.12], "Si106": [0.78, 6.11, 1.15], "Si111": [0.93, 7.96, 7.19], "Ca113": [0.84, 8.57, -0.25]}}, {"charge": "0", "unpaired_electrons": 0, "carriers": "some trapped elsewhere in the film", "lowest_of_the_charges_tried_at_fermi_levels": "above 1.98 eV", "formation_energy_in_r2scan_ev": -0.55, "correction_included_in_hse06_ev": 0.06, "bonds_of_the_added_Ca": "N at 2.19, N at 2.33, N at 2.36, N at 2.44, N at 2.67, N at 2.68 Å", "shortest_new_or_shortened_unbridged_contacts_between_the_films_cations": ["Si88–Si106 at 2.37 Å"], "trapped_pairs": [{"what": "a pair of electrons", "mainly_on": [{"atom": "Si106", "share": 0.23, "from_the_added_atom_angstrom": 2.9, "bonds": "N at 1.72, N at 1.83, N at 1.89, Si at 2.37 Å"}, {"atom": "Si88", "share": 0.14, "from_the_added_atom_angstrom": 4.8, "bonds": "N at 1.78, N at 1.83, N at 1.89, N at 1.90, Si at 2.37 Å"}, {"atom": "N10", "share": 0.13, "from_the_added_atom_angstrom": 3.9, "bonds": "Si at 1.65, Si at 1.70, Si at 1.78 Å"}]}], "unpaired_electrons_tried_in_either_method": [0, 2], "starts": {"HSE06": 1, "r²SCAN": 43}, "largest_force_ev_per_angstrom": 0.038, "relaxed_positions_of_atoms_that_moved_over_0.15_angstrom": {"N8": [1.6, 6.23, 2.72], "N13": [8.78, 4.41, 1.33], "N20": [2.18, 8.1, 8.41], "N21": [0.3, 9.32, 1.74], "N23": [2.97, 5.62, 7.71], "N25": [1.36, 6.89, 5.94], "N27": [3.34, 9.42, 0.27], "N33": [9.5, 2.06, 0.38], "N45": [1.97, 6.45, 0.0], "N53": [9.75, 0.55, 2.9], "Si67": [0.43, 10.75, 2.55], "Si77": [7.8, 1.69, 10.39], "Si83": [1.41, 7.28, 4.17], "Si86": [9.63, 2.08, 3.42], "Si88": [10.22, 3.81, 0.38], "Si98": [3.2, 5.6, 2.32], "Si105": [2.79, 6.59, 9.13], "Si106": [0.76, 5.94, 1.12], "Si111": [0.93, 7.96, 7.2], "Ca113": [0.87, 8.5, -0.2]}}]}